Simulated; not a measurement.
{"formula": "MgMoF6", "space_group": "R-3", "property": "electronic permittivity and Born charges", "method": {"name": "HSE06 perturbation theory, with the ions held, on the structure from r²SCAN+U (U = 2.7 eV on Mo), in its magnetic order", "program": "dft", "known_error": "In our tests of HSE06 on 15 magnetic insulators, beside four in which it gave no value or didn't finish, the electronic permittivity was typically 6% from the measured one, and no crystal's mean error was much over 10%, except in two compounds of Eu, whose values were 20 and 51% too high, but no tested crystal had a moment on a 4d or 5d metal."}, "notes": ["The indices and the reflectance, at normal incidence, hold well below the gap and above the vibrations, and the polarisability is by Clausius and Mossotti's relation. A single permittivity is a mean over directions, and the single index and the reflectance follow from the mean electronic permittivity. The principal indices are listed lowest first, and the birefringence is their spread.", "Tensors have x along a and y in the plane of a and b, and a Born tensor is that of the atom at its site's listed position, with a row for each direction of the field.", "The structure's stability wasn't tested in HSE06.", "The remaining notes are on the crystal's structure and ground state.", "The gap in r²SCAN+U may be too narrow, but a U on Mo or W can also open a gap in a crystal that is really a metal.", "r²SCAN+U can choose the wrong magnetic order, or give one to a crystal that really has none."], "caution": "The crystal's structure or ground state is in some doubt; see the notes after the results.", "structure": {"cell": {"a": 5.136, "c": 13.934}, "sites": [["Mg", "3a", 0, 0, 0], ["Mo", "3b", 0, 0, 0.5], ["F", "18f", 0.0039, 0.3882, 0.2507]], "relaxed_in": "r²SCAN+U (U = 2.7 eV on Mo)", "starting_structure": "a calculated one from the Materials Project"}, "values": {"electronic_permittivity": 2.21, "refractive_index": 1.49, "principal_refractive_indices": [1.482, 1.482, 1.493], "birefringence": 0.011, "reflectance_below_the_gap": 0.038, "electronic_polarisability_Å3_per_formula_unit": 7.27, "electronic_permittivity_tensor": [[2.2, 0, 0], [0, 2.2, 0], [0, 0, 2.23]], "born_charges_e": [{"site": "Mg", "mean": 2.41, "tensor": [[2.34, -0.34, 0], [0.34, 2.34, 0], [0, 0, 2.54]]}, {"site": "Mo", "mean": 4.25, "tensor": [[4.2, 0.15, 0], [-0.15, 4.2, 0], [0, 0, 4.33]]}, {"site": "F", "mean": -1.11, "tensor": [[-1.11, -0.45, 0.51], [-0.51, -1.07, 0.48], [0.52, 0.46, -1.15]]}]}, "ground_state": {"method": "r²SCAN+U", "program": "dft", "energy_above_hull_meV_per_atom": 0, "magnetic_order": "ferromagnetic", "kind_of_order_is_decided_in_this_method": false}, "notes_on_the_results": {"notes": ["The remaining notes are on the crystal's structure and ground state.", "The magnetic order is undecided, since the lowest states are too close to rank with confidence."]}, "run_times": {"this_property": ["HSE06 single point (8 atoms, 50 k-points, spin-polarised): 31 s on 16 vCPUs (AMD EPYC).", "HSE06 DFPT permittivity and Born charges with their ground state (8 atoms, 50 k-points, further k-points of its own for the field's response, spin-polarised): 97 s on 16 vCPUs (AMD EPYC).", "Together these used 34 vCPU-minutes."]}}